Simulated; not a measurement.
{"formula": "CaPt3O6", "space_group": "Cmmm", "property": "elastic stiffness", "method": {"name": "r²SCAN, from the stresses under strains of about 1% with the atoms relaxed, at 0 K", "program": "dft", "known_error": "In our tests of r²SCAN on semiconductors and insulators without moments, the bulk modulus was typically 6% from the measured one (167 crystals), and the shear modulus 4%, mostly too high (57)."}, "notes": ["The constants are the independent ones, in Voigt's notation, with x along a and y in the plane of a and b.", "The first three moduli are a polycrystal's, as Hill's means of Reuss's and Voigt's bounds, and they give the sound speeds and the Debye temperature. The hydrostatic bulk modulus is a single crystal's, in the limit of zero pressure. The minimum conductivity is Cahill's estimate of what vibrations alone would carry in the same solid fully disordered, at high temperature, and isn't the crystal's.", "An elastically stable crystal can still have unstable vibrations.", "The values leave out spin–orbit coupling."], "caution": "The crystal's structure or ground state is in some doubt; see the notes after the results.", "values": {"bulk_modulus_GPa": 207, "shear_modulus_GPa": 72.7, "young_modulus_GPa": 195, "poisson_ratio": 0.34, "elastically_stable": true, "elastic_constants_GPa": {"C11": 363, "C12": 181, "C13": 120, "C22": 330, "C23": 138, "C33": 310, "C44": 43.4, "C55": 50.7, "C66": 107}, "density_g_per_cm3": 10.1, "hydrostatic_bulk_modulus_GPa": 206, "bulk_modulus_bounds_GPa": [206, 209], "shear_modulus_bounds_GPa": [67.5, 77.9], "universal_anisotropy_index": 0.78, "bulk_over_shear_modulus": 2.85, "young_moduli_along_x_y_z_GPa": [256, 217, 246], "linear_compressibilities_along_x_y_z_per_TPa": [1.37, 1.42, 2.06], "longitudinal_sound_speed_km_per_s": 5.49, "transverse_sound_speed_km_per_s": 2.69, "mean_sound_speed_km_per_s": 3.02, "debye_temperature_K": 394, "minimum_lattice_thermal_conductivity_W_per_m_K": 1.2}, "structure": {"cell": {"a": 7.228, "b": 10.181, "c": 3.228}, "sites": [["Ca", "2a", 0, 0, 0], ["Pt", "2b", 0.5, 0, 0], ["Pt", "4f", 0.25, 0.25, 0.5], ["O", "4j", 0, 0.1625, 0.5], ["O", "8p", 0.2059, 0.3699, 0]], "relaxed_in": "r²SCAN", "starting_structure": "a calculated one, made by putting other elements into a structure from the Materials Project or the Crystallography Open Database and relaxing it with the learned potential PET-OMat"}, "ground_state": {"method": "r²SCAN", "program": "dft", "energy_above_hull_meV_per_atom": 0, "magnetic_order": "none"}, "notes_on_the_results": {"notes": ["The remaining notes are on the crystal's structure and ground state.", "In r²SCAN, a gap as narrow as this crystal's is often half the real one, or less."]}, "run_times": {"this_property": ["r²SCAN relaxation in a fixed cell for the elastic constants, 6 runs (10 atoms, 2,541 k-points): from 70 s to 1.9 min (both of those: 4 steps) on 16 vCPUs (AMD EPYC), summing to 9.3 min."]}}